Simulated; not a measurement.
{"formula": "BaRhP", "space_group": "P2_13", "property": "electric field gradients and quadrupole couplings", "method": {"name": "r²SCAN", "program": "dft", "known_error": "In our tests on 74 crystals, 83 quadrupole couplings of various elements lay typically 10% from the measured ones, and within 25% four times in five, though small ones can be far off."}, "notes": ["The gradients are for atoms at rest. Vzz is the tensor's principal value of largest size. A coupling is the size of eQVzz/h, for the isotope's tabulated quadrupole moment Q (Stone, IAEA, INDC(NDS)-0833, 2021)."], "caution": "Some of these results are doubtful; see the notes after them.", "values": {"sites": {"Ba": {"Vzz_1e21_V_per_m2": -7.1, "asymmetry": 0.0, "Vzz_axis": "along ⟨111⟩ (along its bonds to P and Rh)", "isotope": "137Ba", "quadrupole_coupling_size_MHz": 40.5, "highest_NQR_line_MHz": 20.3}, "Rh": {"Vzz_1e21_V_per_m2": 7.42, "asymmetry": 0.0}, "P": {"Vzz_1e21_V_per_m2": 2.22, "asymmetry": 0.0}}}, "structure": {"cell": {"a": 6.5}, "sites": [["Ba", "4a", 0.1187, 0.1187, 0.1187], ["Rh", "4a", 0.8475, 0.8475, 0.8475], ["P", "4a", 0.4044, 0.4044, 0.4044]], "relaxed_in": "r²SCAN", "starting_structure": "a calculated one, made by putting other elements into a structure from the Materials Project or the Crystallography Open Database and relaxing it with the learned potential PET-OMat"}, "ground_state": {"method": "r²SCAN", "program": "dft", "energy_above_hull_meV_per_atom": 0, "magnetic_order": "none"}, "notes_on_the_results": {"notes": ["Among the atoms of Ba, Vzz lies along 4 different directions.", "At Rh and P, a coarser mesh of k-points may change the gradient by up to a quarter, or by 0.04 × 10²¹ V/m² where it is small."]}, "run_times": {"this_property": ["r²SCAN single point with electric field gradients, 2 runs (12 atoms): 21 s (432 k-points) and 26 s (686 k-points) on 4 vCPUs (AMD EPYC)."]}}